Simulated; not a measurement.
{"formula": "NiV2S6", "space_group": "C2/m", "property": "orbital make-up of the electronic states", "method": {"name": "r²SCAN+rVV10, with Löwdin's projections of the states", "program": "our DFT code", "known_error": "In our tests on 61 crystals, our DFT code and VASP agreed within 0.05 eV on a centre and 1 point on a share nine times in ten, but another choice of orbitals often changes a share by 10 to 60% of itself, and typically moves a centre by 0.1 eV, or by 0.3 for an early metal's d and 0.7 for a metal's p."}, "notes": ["Our DFT code projects the states on free atoms' orbitals, made orthogonal by Löwdin's method, and our own script averages over energy, so counts and shares are approximate.", "A shell's centre is the mean energy of the middle 80% of its filled states, over all its element's atoms, and its marks are the means around their 10% and 90% points. Its count includes its share of the bonds, so a formally empty shell has one too.", "Energies are from the Fermi level, and states are counted down to −12 eV, or −17 for V 3d and S 3p. A shell may have gaps between its marks, so its centre is a mean and needn't be a level. Weight in a distant band can pull a mark far out, and the centre too.", "Densities of states are of both spins, and are converged to about 5%, except beside narrow peaks and in dips. Those at the Fermi level are averaged over about 0.1 eV, so beside a steep edge they take in its tail.", "The rest of the states lies in shells that aren't named, such as most elements' outer s, or in no orbital, as between the atoms. Most metals' empty p shells aren't projected on, so their neighbours' counts and shares take in part of that weight."], "values": {"filled_shells": {"Ni 3d": {"electrons_per_atom": 8.6, "centre_eV": -2.21, "lower_mark_eV": -4.5, "upper_mark_eV": -1.0}, "V 3d": {"electrons_per_atom": 3.8, "centre_eV": -2.79, "lower_mark_eV": null, "upper_mark_eV": -0.8}, "S 3p": {"electrons_per_atom": 4.4, "centre_eV": -3.47, "lower_mark_eV": -5.8, "upper_mark_eV": -1.1}}, "states_at_the_fermi_level_per_eV_per_atom": 0.19, "mean_states_per_eV_per_atom_in_ranges_from_the_fermi_level": {"−1.5 to 0 eV": 0.72, "−0.3 to 0 eV": 0.27, "0 to 0.3 eV": 0.15, "0 to 1.5 eV": 0.48}, "shares_at_the_fermi_level_percent": {"V 3d": 48, "S 3p": 31, "Ni 3d": 15, "the rest": 7}, "states_at_the_fermi_level_per_eV_per_atom_of_its_element": {"Ni 3d": 0.25, "V 3d": 0.41, "S 3p": 0.087}}, "structure": {"cell": {"a": 11.747, "b": 3.086, "c": 9.548, "beta": 117.4}, "sites": [["Ni", "2a", 0, 0, 0], ["V", "4i", 0.3234, 0, 0.7112], ["S", "4i", 0.0078, 0, 0.2325], ["S", "4i", 0.2081, 0, 0.1248], ["S", "4i", 0.3337, 0, 0.4582]], "relaxed_in": "r²SCAN+rVV10", "starting_structure": "a calculated one from the Alexandria database"}, "ground_state": {"method": "r²SCAN+rVV10", "program": "our DFT code", "energy_above_hull_meV_per_atom": 97, "magnetic_order": "none"}, "notes_on_the_results": {"notes": ["Part of V 3d lies far down, among the s bands, which pull its lower mark down to −7.4 eV, so that isn't given as a value.", "Within 1.5 eV of the Fermi level the density of states, per eV and atom and averaged over about 0.1 eV, is highest (1.34) at −1.45 eV. Within 1.5 eV of the Fermi level it is lowest (0.13) at +0.25 eV."]}, "run_times": {"this_property": ["Our DFT code, r²SCAN+rVV10 single point with density of states (9 atoms, 12×12×12 k-mesh, 22×22×22 k-mesh for the density of states): 2.2 min on 16 vCPUs (AMD EPYC)."]}}